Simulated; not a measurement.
{"formula": "Ca3Y3Ge4", "space_group": "Amm2", "property": "plasma frequency and Fermi velocity", "method": {"name": "r²SCAN", "program": "The DFT code and BoltzTraP2 26.3.1", "known_error": "In our tests on 28 metals, its plasma frequencies missed the measured ones by 13% in the median and were mostly too high, most of all in the magnets Fe and FeSn, at 1.7 and 2.6 times the measured."}, "notes": ["BoltzTraP2 interpolated the bands from 344 irreducible k-points. The sums over the Fermi surface are at 300 K, without spin–orbit coupling. The plasma frequency is Drude's, unscreened. All electrons are taken to have one mean free path λ, which isn't calculated. Correlations that make electrons heavier are left out."], "structure": {"cell": {"a": 4.345, "b": 10.677, "c": 10.867}, "sites": [["Ca", "2a", 0, 0, 0], ["Ca", "4e", 0.5, 0.247, 0.0747], ["Y", "2a", 0, 0, 0.6515], ["Y", "4d", 0, 0.1751, 0.3263], ["Ge", "2b", 0.5, 0, 0.2153], ["Ge", "2b", 0.5, 0, 0.4481], ["Ge", "4e", 0.5, 0.1199, 0.8199]], "relaxed_in": "r²SCAN", "starting_structure": "a calculated one from the Alexandria database"}, "values": {"plasma_frequency_eV": 1.61, "rms_fermi_velocity_1e5_m_per_s": 2.38, "resistivity_times_mean_free_path_1e-16_ohm_m2": 47.9, "lowest_plasma_frequency_eV": 1.03, "highest_plasma_frequency_eV": 1.98, "resistivity_times_mean_free_path_along_best_axis_1e-16_ohm_m2": 32.0, "resistivity_times_mean_free_path_along_worst_axis_1e-16_ohm_m2": 111}, "ground_state": {"method": "r²SCAN", "program": "dft", "energy_above_hull_meV_per_atom": 88, "magnetic_order": "none"}, "notes_on_the_results": {"notes": ["The plasma frequency is 1.98 eV along c, 1.66 along b and 1.03 along a, with a root mean square of 1.61. On their own k-mesh, these sums have 0.44 states per eV and atom at the Fermi level.", "The resistivity times λ is 32.0 × 10⁻¹⁶ Ω m² along c, 44.6 along b and 111 along a, with a harmonic mean of 47.9."]}, "run_times": {"this_property": ["r²SCAN single point with band energies, 5 runs (10 atoms, 180 k-points): from 11 s (bands at 60 k-points) to 23 s (bands at 320 k-points) on 16 vCPUs, summing to 89 s.", "BoltzTraP2, band interpolation and Boltzmann transport, 3 runs (10 atoms): from 2 s (5 bands, 60 irreducible k-points) to 2 s (6 bands, 344 irreducible k-points) on 4 vCPUs (AMD EPYC), summing to 6 s.", "Together these used 24 vCPU-minutes."]}}